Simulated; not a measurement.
{"formula": "Ca3SiO", "space_group": "Imma", "property": "surface energy and band edges", "of": {"face": "(1 1 0)", "termination": "half a plane of CaSi, with Ca at 0.10 Å beneath it as cut"}, "method": {"name": "r²SCAN on a slab", "program": "dft", "known_error": "In our r²SCAN tests on ten faces, ionisation energies were 0.8 eV too low on average and up to 1.7 (MgO and ZnO), and seven faces' affinities 0.4 eV off on average and up to 1.2; the surface energy is untested."}, "notes": ["The band edges are the crystal's own, and leave out the face's states in the gap.", "The cut leaves half of one plane on each side, and a face that ends in a whole plane can have very different values.", "The cut breaks 20.9 Ca–Si (3.20 to 3.45 Å) and 7.8 Ca–O (2.36 Å) bonds per nm², for the two new faces together.", "The slab is bare and stoichiometric. A learned potential (PET-OMat) chose its cut and starting positions, from which r²SCAN relaxed it, with its middle held. A reconstruction may have been missed.", "The remaining notes are on the crystal's structure and ground state.", "A measured crystal that otherwise matches it is reported with a distortion to a lower symmetry, which the calculated one lacks."], "caution": "The crystal's structure or ground state is in some doubt; see the notes after the results.", "structure": {"cell": {"a": 6.637, "b": 9.388, "c": 6.66}, "sites": [["Ca", "4e", 0, 0.25, 0.0368], ["Ca", "8g", 0.25, 0.5185, 0.25], ["Si", "4e", 0, 0.25, 0.5011], ["O", "4a", 0, 0, 0]], "relaxed_in": "r²SCAN", "starting_structure": "a calculated one from the Materials Project", "slab": {"atoms": 80, "thickness_A": 21.7, "surface_cell": {"a": 6.66, "b": 11.5, "gamma": 90.0}}}, "values": {"surface_energy_J_per_m2": 1.13, "ionisation_energy_eV": 2.44, "electron_affinity_eV": 2.14, "gap_at_face_eV": 0.06, "empty_surface_states_below_conduction_bottom_eV": 0.24, "tensile_surface_stress_averaged_over_directions_N_per_m": 0.3, "outer_atoms_move_out_from_slab_middle_A": {"Ca": -0.16, "Si": -0.11}}, "ground_state": {"method": "r²SCAN", "program": "dft", "energy_above_hull_meV_per_atom": 0, "magnetic_order": "none"}, "notes_on_the_results": {"notes": ["A calculation of the band edges in HSE06 failed.", "The remaining notes are on the crystal's structure and ground state.", "In r²SCAN, a gap as narrow as this crystal's is often half the real one, or less."]}, "run_times": {"this_property": ["The learned potential PET-OMat, first guess at the structure, which DFT may not use (10 atoms): 9 s on 4 vCPUs (AMD EPYC).", "The learned potential PET-OMat, screening and relaxations of candidate slabs, 4 runs (at most 128 atoms): from 64 s (1 face) to 4.8 min (12 faces) on 16 vCPUs, summing to 8.8 min.", "r²SCAN relaxation in a fixed cell, 6 runs (cell with vacuum): from 3.0 min (60 atoms, 12 k-points, 5 steps) to 13 min (60 atoms, 8 k-points, 15 steps) on 16 vCPUs, summing to 43 min.", "r²SCAN single point, 23 runs: from 9 s (20 atoms, 105 k-points) to 8.6 min (80 atoms, 45 k-points, cell with vacuum) on 16 vCPUs, summing to 35 min.", "r²SCAN single point, 4 runs: from 13 s (10 atoms, 165 k-points) to 19 s (10 atoms, 175 k-points) on 4 vCPUs, summing to 60 s.", "r²SCAN single point (100 atoms, 45 k-points, cell with vacuum): 7.4 min on 32 vCPUs (AMD EPYC).", "r²SCAN single point with band energies, 3 runs (15 k-points, cell with vacuum): from 1.8 min (60 atoms, bands at 17 k-points) to 6.5 min (80 atoms, bands at 17 k-points) on 16 vCPUs, summing to 12 min.", "r²SCAN single point with band energies, 2 runs (10 atoms, bands at 1 k-point): 7 s (4×4×4 k-mesh) and 9 s (108 k-points) on 4 vCPUs (Intel Xeon).", "HSE06 single point, 2 runs: 25 s (10 atoms, 4×4×4 k-mesh) and 12 min (40 atoms, 6 k-points, cell with vacuum) on 16 vCPUs (AMD EPYC).", "HSE06 single point, unfinished, 2 runs (60 atoms, 6 k-points, cell with vacuum): 5.0 h each on 16 vCPUs.", "Together these used 194 vCPU-hours.", "These runs were for 7 cuts of its faces together."]}}